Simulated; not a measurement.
{"formula": "KRaAmWO6", "space_group": "F-43m", "property": "refractive index and optical absorption", "method": {"name": "r²SCAN by independent particles, moved to HSE06's gap, without excitons, local fields, phonons or spin–orbit coupling", "program": "dft", "known_error": "We have no test on magnets, and in our tests on 54 other crystals with direct gaps over 1.2 eV, it missed the refractive index measured below the gap by 3% on average."}, "notes": ["Spin–orbit coupling, which is left out, splits a partly filled f shell, and may change the gap and this spectrum markedly.", "The onsets share the error of HSE06's gap. We have no test on such magnets, and in our tests on four magnetic dioxides of actinides HSE06 missed the measured gap by 0.3 eV on average.", "Coordinates of k are in the reciprocal axes of the conventional cell.", "The remaining notes are on the crystal's structure and ground state.", "Nearly all the compounds of Am and Ra from which the hull is built are copies of like elements' compounds, so a missing competing phase is likelier than usual.", "A partly filled 5f shell has several states in r²SCAN, and a calculation can end in one that is up to 0.1 eV per atom above the lowest, with another gap and another ranking of the magnetic orders. In our tests against measurement, r²SCAN bound trivalent americium too weakly, by about 0.8 eV for each Am atom, and tetravalent by 0.4. So it can make americium divalent where it really isn't.", "The ground state's moments on americium are the spins alone, without the orbital moments that spin–orbit coupling brings. In trivalent americium, the usual kind, the orbital moment cancels the spin, so americium may really have no moment.", "r²SCAN puts the filled 5f levels of americium too high and the empty ones too low, so the real gap may be much wider than r²SCAN's, as it was by 1.5 to 2 eV in our tests of three dioxides.", "r²SCAN can choose the wrong magnetic order, or give one to a crystal that really has none."], "caution": "Some of these results are doubtful; see the notes after them.", "values": {"refractive_index_at_long_wavelengths": 2.15, "electronic_permittivity": 4.61, "refractive_index_at_589_nm": 2.28, "abbe_number": null, "onset_of_direct_absorption_at_1_per_μm_eV": 2.41, "onset_above_band_gap_eV": 0.23, "onset_of_direct_absorption_at_10_per_μm_eV": 2.86, "direct_absorption_at_589_nm_per_μm": 0, "efficiency_of_an_ideal_solar_cell_0.5_μm_thick_by_direct_absorption_percent": 12.7}, "structure": {"cell": {"a": 8.514}, "sites": [["K", "4a", 0, 0, 0], ["Ra", "4b", 0.5, 0.5, 0.5], ["Am", "4c", 0.25, 0.25, 0.25], ["W", "4d", 0.75, 0.75, 0.75], ["O", "24g", 0.5231, 0.25, 0.25]], "relaxed_in": "r²SCAN", "starting_structure": "a guess, made by putting other elements into another crystal's structure, with its cell estimated from like compounds, by learned potentials and a fit to DFT's volumes"}, "ground_state": {"method": "r²SCAN", "program": "dft", "energy_above_hull_meV_per_atom": 19, "magnetic_order": "ferromagnetic", "kind_of_order_is_decided_in_this_method": false}, "notes_on_the_results": {"notes": ["Every transition is moved up by 1.93 eV, which makes the least direct gap 2.28 eV, as in HSE06. The band gap in HSE06 is 2.18 eV, and without phonons nothing is absorbed between the two.", "The transition across r²SCAN's least direct gap, at a point near k = (0.54, 0, 0), is forbidden or nearly so: its Kane energy 2|p|²/m is under 0.01 eV. No transition at that point up to 3.0 eV higher has a mean Kane energy of 1 eV.", "Some polarisation reaches 1 per μm at 2.35 eV, and at 2.56 eV all of them do, a spread of 0.20 eV. In between, the strongest absorption falls back to 1.3 per μm, at 2.55 eV.", "Up to 9 eV, the mean ε₂, smoothed by 0.1 eV, has 5 peaks, of which the lowest in energy and the most prominent are 1.8 at 3.0 eV, 2.0 at 3.6 eV, 2.2 at 4.2 eV and 8.0 at 7.0 eV.", "The mean index rises by 0.1830 from 656 to 486 nm, for an Abbe number of 7.0, which doesn't count, since the crystal absorbs at or near those wavelengths.", "Sunlight (AM1.5G) offers 11.1 mA/cm² above the band gap of 2.18 eV, of which a film 500 nm thick on a mirror, with no reflection at its front, absorbs 7.4 by direct transitions. With only the radiative loss of a perfect absorber with that gap, a film's efficiency would be 12.7%. That is as uncertain as the absorption near the edge.", "The shift exceeds the gap that it corrects, so the strength of the absorption near the edge is uncertain. Where that absorption is strong, the index is uncertain too, even at long wavelengths. In a magnet one shift for all transitions is crude, and those within an ion's own shell, which colour many such crystals, are missing. Its magnetic order, with its orbitals, has less symmetry than the given structure, and so adds to any difference between polarisations. Domains, or warmth, would average that part out. With Am, spin–orbit coupling could lower the edge by anything from almost nothing to about 1.2 eV, and no value from this spectrum is corrected for that. If p, d or f levels of Am and W form a band edge, spin–orbit coupling mixes them, which can brighten a weak or forbidden transition, though not one that parity forbids, and can shrink the spread between polarisations. r²SCAN misplaces the f levels of Am, so the transitions from or to them are unreliable.", "The order of its spins splits polarisations that the given structure makes alike, so the spread of the onsets is unsure, and the birefringence may owe something to that order.", "The remaining notes are on the crystal's structure and ground state.", "The magnetic order is undecided, since the lowest states are too close to rank with confidence.", "A distortion to a lower symmetry strains the crystal by up to 1.3% and shifts atoms by up to 0.03 Å, which is averaged out in the structure that is given."]}, "run_times": {"this_property": ["HSE06 single point with band energies, 2 runs (10 atoms, 75 k-points, bands at 6 k-points, spin-polarised): 5.9 to 7.3 min each on 16 vCPUs (Intel Xeon).", "PBEsol+U single point, 2 runs (10 atoms, 16 k-points, spin-polarised): 11 to 20 s each on 4 vCPUs (Intel Xeon).", "PBEsol+U search for the lowest filling of the orbitals (10 atoms, 16 k-points, spin-polarised, light settings): 2.0 min on 4 vCPUs (Intel Xeon).", "r²SCAN single point with independent-particle optics, 2 runs (10 atoms, 6×6×6 k-mesh, spin-polarised): 2.2 min (1 k-point for the optics, 35 empty bands) and 16 min (55 empty bands, k·p interpolation between the k-points) on 4 vCPUs (Intel Xeon).", "Together these used 4.9 vCPU-hours."]}}